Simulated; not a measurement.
{"formula": "CaMo6S8", "space_group": "R-3", "property": "surface energy and work function", "of": {"face": "(0 1 -1 2)", "termination": "half a plane of S, with Mo at 0.72 Å beneath it as cut"}, "method": {"name": "r²SCAN on a slab", "program": "dft", "known_error": "In our r²SCAN tests, work functions were 0.2 eV too low on average and up to 0.7 (37 faces of 16 crystals), and five elements' mean surface energies within 21% of measurement; compounds' are untested."}, "notes": ["The surface stress is rough: in our test on one face of a metal, it went from 0.8 to 1.9 N/m with the mesh and the thickness.", "The cut leaves half of one plane on each side, and a face that ends in a whole plane can have very different values.", "The cut breaks 6.6 Ca–S (2.72 to 3.10 Å), 6.6 Mo–S (2.59 Å) and 3.3 Mo–Mo (3.28 Å) bonds per nm², for the two new faces together.", "The slab is bare and stoichiometric. A learned potential (PET-OMat) chose its cut and starting positions, from which r²SCAN relaxed it. A reconstruction may have been missed, and no other thickness was tried."], "structure": {"cell": {"a": 9.242, "c": 11.374}, "sites": [["Ca", "3a", 0, 0, 0], ["Mo", "18f", 0.0158, 0.1728, 0.4024], ["S", "6c", 0, 0, 0.2396], ["S", "18f", 0.0068, 0.3777, 0.251]], "relaxed_in": "r²SCAN", "starting_structure": "a calculated one from the Materials Project", "slab": {"atoms": 45, "thickness_A": 13.9, "surface_cell": {"a": 6.55, "b": 9.24, "gamma": 90.0}}}, "values": {"surface_energy_J_per_m2": 0.62, "work_function_eV": 5.17, "tensile_surface_stress_averaged_over_directions_N_per_m": 0.5, "outer_atoms_move_out_from_slab_middle_A": {"S": 0.06}}, "ground_state": {"method": "r²SCAN", "program": "dft", "energy_above_hull_meV_per_atom": 0, "magnetic_order": "none"}, "notes_on_the_results": {"notes": ["The remaining notes are on the crystal's structure and ground state.", "The ground state's Fermi level lies about 0.3 eV below a gap of about 1.3 eV, with 2 holes between them for every 15 atoms."]}, "run_times": {"this_property": ["The learned potential PET-OMat, first guess at the structure, which DFT may not use (15 atoms): 9 s on 4 vCPUs (Intel Xeon).", "The learned potential PET-OMat, screening and relaxations of candidate slabs, 3 runs (at most 112 atoms): from 83 s (1 face) to 5.6 min (16 faces) on 16 vCPUs, summing to 8.8 min.", "r²SCAN relaxation in a fixed cell, 4 runs (cell with vacuum): from 82 s (45 atoms, 24 k-points, 8 steps) to 2.0 min (30 atoms, 36 k-points, 11 steps) on 16 vCPUs (AMD EPYC), summing to 6.3 min.", "r²SCAN single point, 8 runs: from 38 s (15 atoms, 810 k-points) to 1.9 min (30 atoms, 450 k-points) on 16 vCPUs (AMD EPYC), summing to 10 min.", "Together these used 6.7 vCPU-hours.", "These runs were for 4 cuts of its faces together."]}}